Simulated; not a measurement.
{"formula": "La3BeInS7", "space_group": "P6_3", "property": "band gap under pressure", "method": {"name": "r²SCAN, from cells of slightly less and more volume with the shape and atoms relaxed, at 0 K", "program": "dft", "known_error": "In our tests of r²SCAN on nine mostly stiff crystals without moments, the gap's dE/d ln V was on average 1.0 eV from the measured one and its dE/dP 7 meV per GPa, though a soft crystal's error per GPa can be many times that."}, "notes": ["The remaining notes are on the crystal's structure and ground state.", "The gap in r²SCAN is typically 20 to 30% too narrow, by our tests."], "structure": {"cell": {"a": 10.202, "c": 6.213}, "sites": [["La", "6c", 0.1416, 0.3947, 0], ["Be", "2b", "1/3", "2/3", 0.4124], ["In", "2a", 0, 0, 0.2943], ["S", "2b", "1/3", "2/3", 0.759], ["S", "6c", 0.0871, 0.2364, 0.5525], ["S", "6c", 0.1133, 0.5916, 0.282]], "relaxed_in": "r²SCAN", "starting_structure": "a calculated one from the Materials Project"}, "values": {"gap_slope_with_pressure_meV_per_GPa": -28.7, "gap_slope_with_log_volume_eV": 1.54, "least_direct_gap_slope_with_log_volume_eV": 2.06, "hydrostatic_bulk_modulus_GPa": 53.8}, "ground_state": {"method": "r²SCAN", "program": "dft", "energy_above_hull_meV_per_atom": 76, "band_gap_eV": 2.05, "magnetic_order": "none"}, "notes_on_the_results": {"notes": ["With 2% less and more volume (steps of 0.02 in ln V), and the shape and atoms relaxed, the pressure changes by +1.14 and −1.02 GPa, which is a bulk modulus of 53.8 GPa. Each 1% of volume changes a by 0.30% and c by 0.40%.", "The r²SCAN gap changes by −34 meV when squeezed and by +27 meV when stretched, so dE/d ln V is 1.54 eV and dE/dP is −28.7 meV per GPa.", "The least direct gap changes by −41 meV when squeezed and by +42 meV when stretched, so its dE/d ln V is 2.06 eV and its dE/dP is −38.2 meV per GPa."]}, "run_times": {"this_property": ["r²SCAN relaxation in a fixed cell, 5 runs (24 atoms, 96 k-points): from 24 s (3 steps) to 35 s (5 steps) on 16 vCPUs (AMD EPYC), summing to 2.4 min.", "r²SCAN single point with band energies, 3 runs (24 atoms, 36 k-points, bands at 34 k-points): 24 to 30 s each on 16 vCPUs (AMD EPYC), summing to 80 s.", "Together these used 59 vCPU-minutes."]}}